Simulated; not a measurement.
{"formula": "La8Ir3Au3N", "space_group": "R-3m", "property": "relaxed structure and formation energy", "method": {"name": "r²SCAN", "program": "our DFT code", "known_error": "On alloys and other crystals with few anions or none in our tests, it missed measured formation enthalpies by 0.05 eV per atom and volumes by 1.5% on average. Its competing phases and elements may have used any of our builds. Put on one zero, their energies agreed within 0.13 meV per atom in nine of ten, but about one magnetic run in fifty ended in another state."}, "notes": ["A learned potential took the relaxation's first steps, and DFT finished it. No distortion of lower symmetry was looked for, except any that an order of spins or orbitals brings, so the crystal may be unstable against one.", "The values with spin–orbit coupling rest on a further run, with no atom moved. All the others leave it out. In our tests on six compounds, our DFT code and VASP differed by 0.01 eV per atom on average in the coupling's effect on the formation energy.", "The hull is built from a list of measured and predicted phases of these elements, in the same method. Most of those were relaxed by a learned potential and then loosely by DFT, which in a few left the potential's cell as it was.", "In our tests the cohesive energies of 22 transition metals missed by 0.4 eV per atom on average, and a compound carries its elements' errors in proportion.", "The states at the Fermi level are averaged over about 0.1 eV.", "A label such as La1 counts that element's sites, in the structure's order.", "The formation energy is relative to double hcp La, fcc Ir, fcc Au and N₂ molecules.", "Our list of phases has no other structure of this formula, so none was compared."], "structure": {"cell": {"a": 8.301, "c": 21.737}, "sites": [["La", "6c", 0, 0, 0.2413], ["La", "18h", 0.1553, 0.8447, 0.568], ["Ir", "9d", 0.5, 0, 0.5], ["Au", "9e", 0.5, 0, 0], ["N", "3b", 0, 0, 0.5]], "relaxed_in": "r²SCAN", "before_relaxation": {"source": "a calculated one from the Alexandria database", "space_group": "R-3m", "cell": {"a": 8.324, "c": 21.9}, "sites": [["La", "6c", 0, 0, 0.241], ["La", "18h", 0.1551, 0.8449, 0.5677], ["Ir", "9d", 0.5, 0, 0.5], ["Au", "9e", 0.5, 0, 0], ["N", "3b", 0, 0, 0.5]]}}, "values": {"formation_energy_eV_per_atom": -0.864, "energy_above_hull_meV_per_atom": 81, "cohesive_energy_eV_per_atom": 5.39, "band_gap_eV": 0.0, "states_at_fermi_level_per_eV_per_atom": 0.53, "unenhanced_sommerfeld_coefficient_mJ_per_K2_per_mol_of_atoms": 1.25, "density_g_per_cm3": 8.8, "volume_Å3_per_atom": 28.83, "magnetic_order": "none", "formation_energy_with_spin_orbit_eV_per_atom": -0.85, "band_gap_with_spin_orbit_eV": 0.0, "states_at_fermi_level_with_spin_orbit_per_eV_per_atom": 0.54, "dimensions_of_bonding": 3, "is_polar": false, "nearest_neighbours_Å": {"La–N": 2.68, "La–Ir": 2.89, "La–Au": 3.12}, "neighbours": {"La1": "3 Ir at 2.89 Å and 3 Au at 3.12 Å", "La2": "1 N at 2.68 Å, 2 Ir at 2.89 Å, 2 Au at 3.16 Å and 4 La (2 at 3.70 and 2 at 3.87 Å)", "Ir": "6 La at 2.89 Å [octahedron, angles 80 to 100°]", "Au": "6 La (2 at 3.12 and 4 at 3.16 Å) [octahedron, angles 75 to 105°]", "N": "6 La at 2.68 Å [NLa₆ octahedron]"}, "lowest_mixture_of_other_formulas": [{"formula": "La4Ir2Au", "space_group": "Pnma", "share_of_atoms": 0.467, "formation_energy_eV_per_atom": -0.819, "structure_is_by_analogy": true}, {"formula": "La2IrAu", "space_group": "C2/m", "share_of_atoms": 0.267, "formation_energy_eV_per_atom": -0.896, "structure_is_from": "our own calculations"}, {"formula": "LaAu", "space_group": "Cmcm", "share_of_atoms": 0.133, "formation_energy_eV_per_atom": -0.9, "structure_is_from": "the Materials Project"}, {"formula": "LaN", "space_group": "I4mm", "share_of_atoms": 0.133, "formation_energy_eV_per_atom": -1.531, "structure_is_from": "our own calculations"}], "energy_above_that_mixture_meV_per_atom": 81}, "notes_on_the_results": {"notes": ["The LaN in the mixture lies 12 meV per atom below a measured form, which is in space group Fm-3m (COD 1537959).", "No lower state came from starting with parallel spins."]}, "run_times": {"relaxation_and_ground_state": ["The learned potential PET-MAD, first guess at the structure, which DFT may not use (15 atoms): 22 s on 4 vCPUs (AMD EPYC).", "Our DFT code, r²SCAN single point, 2 runs (15 atoms): 26 s (108 k-points, light settings) and 1.8 min (3×3×3 k-mesh, spin-polarised) on 4 vCPUs (Intel Xeon).", "Our DFT code, r²SCAN single point, 3 runs (15 atoms): from 15 s (108 k-points, spin-polarised, light settings) to 33 s (6×6×6 k-mesh) on 16 vCPUs (Intel Xeon), summing to 80 s.", "Our DFT code, r²SCAN relaxation (15 atoms, 98 k-points, 5 steps): 20 s on 16 vCPUs (Intel Xeon).", "Our DFT code, r²SCAN single point with band energies (15 atoms, 5×5×5 k-mesh, bands at 65 k-points): 27 s on 16 vCPUs (Intel Xeon).", "Our DFT code, r²SCAN single point with density of states (15 atoms, 50 k-points, 400-point k-mesh for the density of states): 21 s on 16 vCPUs (Intel Xeon).", "Our DFT code, r²SCAN+SOC single point with density of states (15 atoms, 50 k-points, 400-point k-mesh for the density of states): 82 s on 16 vCPUs (Intel Xeon).", "Together these used 72 vCPU-minutes."]}}